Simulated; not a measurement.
{"formula": "Ca4ScGa5", "space_group": "P4/mmm", "property": "optical response and colour of a metal", "method": {"name": "r²SCAN", "program": "dft", "known_error": "In our tests on 21 metals, its reflectance near 633 nm missed the measured one by 4 percentage points in the median, but by 19 to 28 in copper, TiN and AuAl₂, and in an earlier test by 38 in VN."}, "notes": ["The spectrum is that of independent particles, without local fields or spin–orbit coupling. The free electrons' damping isn't calculated, but taken as 0.1 eV. The transitions between bands are smeared by 0.1 eV, and their lifetimes, which would smooth peaks and dips, are left out.", "A reflectance is a flat surface's at normal incidence, and the colour is that of its mirror reflection in daylight. They and ε are means over polarisations. The film is free-standing and has that mean ε, and the sunlight is AM1.5G. The sphere is far smaller than the wavelength, and a value for a range is a mean over photon energy.", "The lowest plasmon is taken as the first energy at which ε₁ rises through zero with an ε₂ under 2, or under 5 if that zero is sharp. The strongest peak of energy loss can lie far higher. Over 8 eV ε₁ often grazes zero, so the plasmon can be many eV wide, and another zero could have counted. Its energy hasn't been tested against measurement."], "values": {"unscreened_plasma_energy_of_free_electrons_eV": 5.11, "least_unscreened_plasma_energy_over_polarisations_eV": 3.96, "polarisation_of_plasmon_and_onset": "across c", "lowest_plasmon_eV": 12.64, "interband_onset_eV": null, "reflectance_percent": {"450 nm": 53, "550 nm": 59, "633 nm": 59, "650 nm": 59}, "permittivity_at_633_nm": {"ε1": -6.1, "ε2": 17}, "interband_ε2": {"0.5 eV": 64, "0.75 eV": 39, "1 eV": 20, "1.25 eV": 19, "1.5 eV": 20, "2 eV": 16, "3 eV": 10, "5 eV": 5.0}, "plasmonic_quality_−ε1/ε2_at_633_nm": 0.36, "colour_CIELAB": {"L*": 81, "a*": -1, "b*": 5, "C*": 5}, "sunlight_absorbed_by_an_opaque_piece_percent": 35, "daylight_through_a_10_nm_film_percent": 29, "width_of_hyperbolic_range_eV": 0.0, "absorption_of_a_small_sphere_in_water_um2_per_um3": {"400 to 700 nm": 21, "700 to 1350 nm": 6.2}, "mean_interband_ε2_from_800_to_2500_nm": 32}, "structure": {"cell": {"a": 3.569, "c": 18.065}, "sites": [["Ca", "2g", 0, 0, 0.1892], ["Ca", "2g", 0, 0, 0.3974], ["Sc", "1a", 0, 0, 0], ["Ga", "1d", 0.5, 0.5, 0.5], ["Ga", "2h", 0.5, 0.5, 0.0798], ["Ga", "2h", 0.5, 0.5, 0.2945]], "relaxed_in": "r²SCAN", "starting_structure": "a calculated one from the Alexandria database"}, "ground_state": {"method": "r²SCAN", "program": "dft", "energy_above_hull_meV_per_atom": 55, "magnetic_order": "none"}, "notes_on_the_results": {"notes": ["The free electrons' plasma energy is 5.11 eV (5.6 across c and 4.0 along c). The plasmon is given for light polarised across c, where the crystal conducts best. With the transitions between bands, the lowest plasmon lies at 12.64 eV, where that polarisation's ε₁ rises through zero and ε₂, with the free electrons' part, is 0.21.", "Up to 8 eV, the mean ε₂ of the transitions between bands has a local peak of 78 at 0.6 eV. For light polarised across c, the ε₂ of the transitions between bands is already over 1 at 0.3 eV, the lowest energy that is looked at, so no onset is given. A clear window, in which it stays under 1 just above the plasmon, is looked for only where the plasmon lies under 5 eV.", "At 633 nm, depending on the polarisation, it reflects 57% across c and 63% along c, a contrast of 6 points.", "The absorption of a small sphere of it in water has no strong, clear peak between 0.5 and 5 eV, but rises to 94 μm² per μm³ by 5 eV. The sphere's plasmon needs ε₁ near −3.5 and a small ε₂.", "From 0.39 eV to 0.56 eV, ε₁ is negative for one polarisation and positive for another. But to count as hyperbolic it has to be larger in size than ε₂ in both, and no such range is 0.05 eV wide. Within that stretch it comes nearest at 0.44 eV, where ε is −141 + 63i across c and 44 + 94i along c."]}, "run_times": {"this_property": ["r²SCAN single point with independent-particle optics (10 atoms, 288 k-points, 152 bands, k·p interpolation between the k-points): 1.7 min on 4 vCPUs (AMD EPYC)."]}}